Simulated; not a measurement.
{"formula": "Ca4NH5", "space_group": "Immm", "property": "Bader charges", "method": {"name": "r²SCAN, with Bader's analysis of the density", "program": "our DFT code", "known_error": "In our tests on over 100 crystals, our DFT code's and VASP's mean charges of an element differed by 0.01 e in the median, and by about 0.3 e at most, in perchlorates, where our DFT code's match a calculation with all the electrons."}, "notes": ["Sites are numbered by element in the order of the structure's list, and are given only where an element's atoms differ by 0.05 e or more.", "A Bader charge is not an oxidation state: in a salt it's usually smaller, and in an alloy it also counts how the atoms share the space.", "Our own script averages the atoms' charges, and gives any maximum of the density on a bond between two like atoms of a non-metal or metalloid to those atoms.", "The remaining notes are on the crystal's structure and ground state.", "The gap in r²SCAN is typically 20 to 30% too narrow, by our tests."], "values": {"mean_charges_e": {"Ca": 1.46, "N": -1.99, "H": -0.77}, "charges_of_unlike_sites_e": {"Ca1": 1.43, "Ca2": 1.48}, "mean_basin_volumes_Å3": {"Ca": 14.0, "N": 20.1, "H": 14.8}}, "structure": {"cell": {"a": 3.588, "b": 6.529, "c": 12.838}, "sites": [["Ca", "4g", 0, 0.2583, 0], ["Ca", "4i", 0, 0, 0.3065], ["N", "2c", 0.5, 0.5, 0], ["H", "2b", 0, 0.5, 0.5], ["H", "8l", 0, 0.2703, 0.1774]], "relaxed_in": "r²SCAN", "starting_structure": "a calculated one from the Alexandria database"}, "ground_state": {"method": "r²SCAN", "program": "our DFT code", "energy_above_hull_meV_per_atom": 52, "magnetic_order": "none"}, "run_times": {"this_property": ["Our DFT code, r²SCAN single point with Bader charges (10 atoms, 288 k-points): 13 s on 4 vCPUs (Intel Xeon)."]}}